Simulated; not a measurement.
{"formula": "NH4I", "space_group": "P4/nmm", "property": "lattice thermal conductivity", "of": {"temperature_K": 300}, "method": {"name": "the phonons' Boltzmann equation with three-phonon, four-phonon and isotope scattering, and wave-like tunnelling between branches, on forces from r²SCAN+rVV10", "program": "The DFT code, phono3py 4.13 and FourPhonon 1.3, with our own scripts for the force constants", "known_error": "In our tests near 300 K, some in PBEsol, crystals that were too anharmonic for this method or had imaginary modes came out at 0.3 to 4 times the measured value."}, "notes": ["The crystal is taken as perfectly ordered, and any mixing of its elements on one kind of site, as in a solid solution, would usually lower the conductivity, and greatly if their masses differ widely.", "Wavevectors q are in the reciprocal axes of the conventional cell.", "The values leave out spin–orbit coupling.", "The remaining notes are on the crystal's structure and ground state.", "In a crystal of molecules, the gap in r²SCAN+rVV10 was typically 35 to 45% narrower than by G₀W₀ in our tests.", "With spin–orbit coupling a gap in r²SCAN+rVV10 is usually too narrow, so it needn't be nearer the real one than the gap without."], "caution": "Some of these results are doubtful; see the notes after them.", "structure": {"origin_choice": 2, "cell": {"a": 6.068, "c": 4.316}, "sites": [["N", "2a", 0.75, 0.25, 0], ["H", "8i", 0.25, 0.6109, 0.1379], ["I", "2c", 0.25, 0.25, 0.4751]], "relaxed_in": "r²SCAN+rVV10", "starting_structure": "a calculated one from the Materials Project"}, "values": {"conductivity_W_per_m_K": null}, "ground_state": {"method": "r²SCAN+rVV10", "program": "dft", "energy_above_hull_meV_per_atom": 0, "magnetic_order": "none"}, "notes_on_the_results": {"notes": ["The conductivity isn't settled, since the calculation gives its phonons a mean width of 32.5% of their frequencies, counting none as over 100%, which is too wide for the method, whose limit is 8%. That width may be the method's error, since the crystal has stiff bonds, with phonons up to 3290 cm⁻¹, and where such bonds swing, as in a molecular ion, this method can overstate four-phonon scattering. Without four-phonon scattering, whose calculated rates are unsure once they are so high, the mean width would be 2.0%. The fitted force constants give no imaginary phonon.", "Much of the heat would pass by tunnelling between modes, which this method overestimates in a crystal of weakly bound layers, chains or molecules. The solution itself came to 3.76 W/(m K), as a mean over directions. That and the figures below may be far off, and count as no values. In our tests, crystals that were too anharmonic mostly came out at 0.4 to 0.9 times their measured conductivities, but CuI at 4 times. The force constants were fitted to the forces in 76 randomly displaced supercells, with Born charges found by perturbation theory with r²SCAN.", "By direction, the solution came to 3.71 W/(m K) in the plane of a and b, and 3.84 along c. The lowest isn't settled, since much of it is tunnelling between modes, which this method overestimates across weakly bound layers or chains.", "The heat capacity is 1.47 MJ/(m³ K). In displacements as large as classical thermal motion's, the cubic forces are 18% of the harmonic ones. The strongest bonds set that figure, which says little of a loosely held atom. Over all the modes, most of which carry little heat, the phonons' widths are on average 32.5% of their frequencies, and would be 2.0% without four-phonon scattering. Four-phonon collisions make 44% of the scattering of those that carry the heat.", "Half of the heat is carried by phonons below 42 cm⁻¹, and nine tenths below 70, in a spectrum that reaches 3290 and whose widest gap runs from 1706 to 3171. Half is carried by free paths of over 8.7 nm, in modes that hold 3.2% of the heat capacity. Half is carried by phonons that are faster than 1.4 km/s, and half by those that live longer than 6.2 ps. These medians follow whichever modes still carry the heat, so more scattering can raise them.", "By frequency, in steps of 20 cm⁻¹ from zero, the shares of the heat are 13, 32, 35, 15, 0, 0 and 1%, with 5% above 140. By branch, counted from the lowest at each wavevector, the first 6 carry 16, 30, 24, 9, 10 and 5%, and the other 30 together 5%.", "These are the 8 modes with the largest shares of the heat on this mesh of 891 wavevectors, each with its number of equivalent wavevectors, its frequency, speed and lifetime, and their joint share: branch 2 at q = (1/9, 0, 0), ×4, 12 cm⁻¹, 2.0 km/s, 62 ps, 5.0%; branch 2 at q = (1/9, 0, 1/11), ×8, 19 cm⁻¹, 1.9 km/s, 16 ps, 2.2%; branch 3 at q = (0, 0, 1/11), ×2, 20 cm⁻¹, 2.8 km/s, 21 ps, 2.0%; branch 3 at q = (1/9, 0, 1/11), ×8, 24 cm⁻¹, 2.5 km/s, 7.9 ps, 2.0%; branch 3 at q = (1/9, 1/9, 1/11), ×8, 31 cm⁻¹, 2.6 km/s, 8.1 ps, 1.9%; branch 3 at q = (1/9, 0, 0), ×4, 18 cm⁻¹, 2.8 km/s, 11 ps, 1.8%; branch 2 at q = (1/9, 1/9, 1/11), ×8, 22 cm⁻¹, 2.0 km/s, 14 ps, 1.7%; branch 3 at q = (1/9, 1/9, 0), ×4, 28 cm⁻¹, 2.9 km/s, 11 ps, 1.7%. The modes nearest Γ also stand for the longer waves that the mesh misses, so their shares, and those of the lowest frequencies, depend on the mesh. The four-phonon rates are sampled at random, so the lifetime and share of a mode that is scattered mostly that way can be far off.", "It would be 42% higher without four-phonon scattering, the same with one isotope of each element, and 1% lower by relaxation times, which treat every collision as resisting the flow. Tunnelling between modes gives 74% of it, or 2.8 W/(m K), which is left out of the shares of the heat above. Our own correction for the longest sound waves, which phono3py's mesh samples poorly, gives 2% of the conductivity. In grains of 100 nm, whose walls scatter every phonon, it is 3.62 W/(m K), or 96% as much. That includes 2.8 W/(m K) of tunnelling, which was calculated again with the walls' scattering added to the modes' widths. Of the heat in those grains, tunnelling aside, half is carried below 45 cm⁻¹ and nine tenths below 71, and the lowest three branches carry 68%. Tunnelling isn't calculated again for the mean values without four-phonon scattering and with one isotope of each element, but is held at 2.8 W/(m K).", "By the fitted force constants, the lowest optical mode at Γ is 50 cm⁻¹, moving the atoms mostly along c, with 100% of its kinetic energy on I; and the lowest mode of the waves that double the cell, at X, is 36 cm⁻¹, moving the atoms mostly along c, with 93% of its kinetic energy on I. Under 40 cm⁻¹ the fit can be off by tens of cm⁻¹, and can hide a weak instability. A mode can be low because its atoms are heavy, so these shares needn't show which atom is held most loosely.", "At 300 K its phonons are strongly damped. Heat then also shifts their frequencies, which is left out, and can change the value by a third or more. The widths and the four-phonon share may be too high, and the conductivity too low, since the crystal has stiff bonds, with phonons up to 3290 cm⁻¹, and where such bonds swing, as in a molecular ion, this method can overstate four-phonon scattering. Hydrogen's zero-point motion is large, and its effect on the force constants is left out. In our test, r²SCAN gave LiH 1.5 times its measured conductivity, and NaH 3 times a pressed pellet's.", "A separate calculation of its harmonic spectrum, by frozen waves, found no imaginary mode at its own wavevectors."]}, "run_times": {"this_property": ["Drawing of randomly displaced supercells: 2 s on 4 vCPUs (AMD EPYC).", "r²SCAN+rVV10 single point, 22 runs: from 12 s (36 atoms, 6 k-points) to 16 s (48 atoms, 3 k-points) on 4 vCPUs (Intel Xeon), summing to 5.3 min.", "r²SCAN+rVV10 single point, 58 runs: from 3 s (48 atoms, 2×2×2 k-mesh) to 12 s (60 atoms, 2×2×2 k-mesh) on 16 vCPUs, summing to 5.1 min.", "r²SCAN DFPT permittivity and Born charges with their ground state (12 atoms, 54 k-points, further k-points of its own for the field's response): 27 s on 4 vCPUs (Intel Xeon).", "phono3py and FourPhonon, phonon Boltzmann transport with three-phonon scattering and randomly sampled four-phonon processes, after a fit of force constants to given forces (12 atoms, 891 three-phonon q-points): 3.6 min on 16 vCPUs (AMD EPYC).", "Together these used 2.7 vCPU-hours."]}}